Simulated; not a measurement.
{"material": "A free film of monoclinic (P2₁/c) HfO2 with (-111) faces, 2 layers of cations thick, at its crystal's own lattice, bare", "series": ["A free film of monoclinic (P2₁/c) HfO2 with (-111) faces, at its crystal's own lattice, bare. What changes is the thickness.", "A free film of a compound in the phase monoclinic (P2₁/c) with (-111) faces, 2 layers of cations thick, at its crystal's own lattice, bare. What changes is the compound.", "A free film of monoclinic (P2₁/c) HfO2 with (-111) faces, 2 layers of cations thick, bare. What changes is the strain.", "A free film of monoclinic (P2₁/c) HfO2 with (-111) faces, 2 layers of cations thick, at its crystal's own lattice, with both faces ended alike. What changes is the ending.", "A free film of HfO2 with faces that come from the fluorite cube's {111}, 2 layers of cations thick, at its crystal's own lattice, bare. What changes is the phase and its face."], "method": "Plane-wave PAW DFT in VASP 6.6.1, with static nuclei and a 600 eV cutoff, on a neutral periodic film of Hf8O16 with 14 Å of vacuum and a dipole correction. It was cut from the crystal's r²SCAN+rVV10 structure (indexed on a cell of 5.087, 5.183 and 5.249 Å at 90.0°, 99.3° and 90.0°), with a face of 6.693 × 7.262 Å at 63.7°. Energies are on a 1×2 k-mesh that is shifted off Γ. Levels are on a 2×2 one with Γ, which can miss a band's edge, and so are HSE06's energies, as differences from r²SCAN+rVV10's. One-shot HSE06 is HSE06's energy and levels on r²SCAN+rVV10's orbitals, without self-consistency. There is no vibrational energy, substrate or electrode. The learned potential PET-MAD, with an electrostatic term of ours, relaxed 255 arrangements of a face on 1 cut between the layers of cations, with the inside held, and then 10 whole films. It also relaxed 2 starts made from the forms that like films take at another thickness or strain, in a smaller cell or in a like compound. With steps from PET-MAD, r²SCAN+rVV10 relaxed 1 structure. No larger cell was searched, and no other phase unless this film or a like one fell into it. Every atom was free, with no symmetry. The other functionals' values are single points on that structure and on its crystal's. Quantum ESPRESSO's are from its version 7.5, on PseudoDojo's norm-conserving files at 90 Ry. By our own marks, a film keeps its phase if at most a twentieth of its middle layers' bonds break, as few are new, and as vectors they lie within 0.42 Å of the crystal's on average. A bond that moves by over 1.2 Å counts as broken.", "known_errors": ["r²SCAN+rVV10's bare surface energies, as means over Wulff shapes, against 17 measured on oxides, nearly all by calorimetry on powders: 28% off on average (our mark is 25%), and 7 are too large in size; the changes between them are 79% off (mark 50%), and 37 of 49 go the right way. This missed our marks. The measurements disagree too: monoclinic ZrO2 has 3.45 J/m² by its heat of solution (Radha et al., 2009), and 1.93 by that of adsorbing water (Drazin and Castro, 2015).", "r²SCAN+rVV10's shifts of the outer atoms, against 18 from diffraction on TiO2, Al2O3, MgO and ZnO: 64% off on average (our mark is 40%), and 12 are too large in size; 16 of 18 have the right sign. This missed our marks.", "The crystals' ionisation energies in HSE06, one-shot or self-consistent, against 9 from photoemission on oxides and GaN: 7% off on average (our mark is 10%), and 3 are too large in size; the changes between them are 71% off (mark 50%), and 24 of 27 go the right way. This missed our marks.", "A search with twice the effort, from another seed, found a lower form, by over 0.02 J/m², in 0 of 40 bare films that keep their phase. The largest gain was 0.00 J/m², or 0% of their mean surface energy.", "The records give the forms so found, but a film with no such start may have missed as much.", "In PBEsol, Quantum ESPRESSO's energies for each area differ from VASP's by 1.1% on average, in 82 of our bare films.", "On average over the 348 of our bare HfO2 films that had both, one-shot HSE06 differs from self-consistent HSE06 by 0.3% in the energy for each area, +0.05 eV (+0.6%) in the ionisation energy and +0.13 eV (+2.5%) in the gap.", "Another code, our DFT code, with its own PAW files, puts the polar, antipolar and tetragonal crystals' r²SCAN+rVV10 energies over the monoclinic's within 2.1 meV per cation of VASP's, and within 3.5%."], "thickness_at_the_crystal's_density_nm": 0.63, "r²SCAN+rVV10_phase": "Of the 34 bonds that its middle has as cut, it has broken 0, and it has made 0 new. As vectors they lie 0.20 Å from the crystal's. The coordination there is 5.9. So it keeps its phase.", "energies": {"about": "The film's energy over that of its crystal, for the area of its two faces, so it's their mean.", "surface_energy_J_per_m2": {"r²SCAN+rVV10": 1.458, "r²SCAN": 1.229, "PBEsol": 1.148, "LDA": 1.365, "one-shot HSE06": 1.098, "HSE06": 1.094, "PBEsol in Quantum ESPRESSO": 1.16, "spread_as_percent_of_the_main_value": 25}, "the_compound's_usual_phase": "monoclinic (P2₁/c)", "the_film's_energy_over_that_phase's_crystal_meV_per_cation": {"r²SCAN+rVV10": 990.7, "r²SCAN": 835.6, "PBEsol": 780.1, "LDA": 927.7, "one-shot HSE06": 746.4, "HSE06": 743.8}}, "r²SCAN+rVV10_stress": {"about": "The film's stress beyond its crystal's, as the mean of its two faces. It's positive where a face would shrink, and x is along the cell's first axis.", "surface_stress_N_per_m": {"xx": 3.86, "yy": 2.61, "xy": -0.05}}, "levels_eV": {"the_top's_vacuum_over_the_bottom's": {"r²SCAN+rVV10": 0.0, "r²SCAN": 0.0, "PBEsol": 0.0, "LDA": 0.0, "HSE06": 0.0}, "about_the_edges": "Against the vacuum beside each face. The film's own edges are its last filled and first empty levels, wherever in the film they lie. The crystal's edges are those of the bulk, placed by the mean potential at the middle layers' cations, so they leave out surface states and confinement.", "the_film's_own_edges": {"r²SCAN+rVV10": {"top": {"ionisation_energy": 6.78, "electron_affinity": 2.37}, "bottom": {"ionisation_energy": 6.78, "electron_affinity": 2.37}, "gap": 4.41}, "one-shot HSE06": {"top": {"ionisation_energy": 7.53, "electron_affinity": 2.01}, "bottom": {"ionisation_energy": 7.53, "electron_affinity": 2.01}, "gap": 5.52}, "HSE06": {"top": {"ionisation_energy": 7.48, "electron_affinity": 2.08}, "bottom": {"ionisation_energy": 7.48, "electron_affinity": 2.08}, "gap": 5.4}}, "the_crystal's_edges": {"r²SCAN+rVV10": {"top": {"ionisation_energy": 7.09, "electron_affinity": 2.53}, "bottom": {"ionisation_energy": 7.09, "electron_affinity": 2.53}, "gap": 4.56}, "one-shot HSE06": {"top": {"ionisation_energy": 7.83, "electron_affinity": 2.07}, "bottom": {"ionisation_energy": 7.83, "electron_affinity": 2.07}, "gap": 5.75}, "HSE06": {"top": {"ionisation_energy": 7.79, "electron_affinity": 2.14}, "bottom": {"ionisation_energy": 7.79, "electron_affinity": 2.14}, "gap": 5.65}}}, "r²SCAN+rVV10_structure": {"about": "Coordinations are Hoppe's effective ones, with their weighted bond lengths. An anion's charge is Bader's, with its hydrogens'. A face's anions are those down to 1.2 Å under its outer layer of cations.", "space_group_within_0.05_A": "P-1", "its_cut_leaves_two_like_faces": true, "the_crystal": {"coordination": 6.8, "bond_A": 2.125, "bader_charge_e": 2.65, "anions": ["4 O on 3 cations at 2.08 Å, -1.30 e", "4 O on 4 cations at 2.19 Å, -1.35 e"]}, "layers_of_cations_from_the_top": {"coordination": [5.9, 5.9], "bond_A": [2.107, 2.107], "bader_charge_e": [2.63, 2.63]}, "spacings_between_them_A": [3.161], "their_changes_from_the_crystal's_percent": [0.8], "each_face's_anions_and_any_foreign_ones_inside": {"top": ["1 O on 2 cations at 1.97 Å, -1.21 e", "4 O on 3 cations at 2.14 Å, -1.33 e", "2 O on 4 cations at 2.19 Å, -1.35 e"], "bottom": ["1 O on 2 cations at 1.97 Å, -1.21 e", "4 O on 3 cations at 2.14 Å, -1.33 e", "2 O on 4 cations at 2.19 Å, -1.35 e"]}, "cell_A": [[6.693, 0.0, 0.0], [3.221, 6.509, 0.0], [0.0, 0.0, 19.6]], "fractional_positions": {"O": "0.6887 0.3253 0.6429; 0.0746 0.4474 0.6216; 0.6042 0.9647 0.6155; 0.3073 0.6234 0.5935; 0.0417 0.9919 0.5870; 0.7183 0.6361 0.5440; 0.2680 0.1620 0.5334; 0.6316 0.2686 0.5155; 0.0065 0.7146 0.4845; 0.3700 0.8213 0.4666; 0.9197 0.3471 0.4560; 0.5964 0.9914 0.4131; 0.3307 0.3598 0.4066; 0.0338 0.0186 0.3845; 0.5634 0.5359 0.3784; 0.9493 0.6580 0.3571", "Hf": "0.4391 0.3016 0.5983; 0.9511 0.7486 0.5845; 0.9007 0.3095 0.5706; 0.3944 0.8510 0.5691; 0.2436 0.1323 0.4309; 0.7374 0.6738 0.4294; 0.6870 0.2347 0.4155; 0.1990 0.6817 0.4017"}}, "run_times": ["a search of the faces with the learned potential PET-MAD, 2 runs (24 atoms): 118 to 184 s each on 16 vCPUs (AMD EPYC, Intel Xeon).", "relaxations with the learned potential PET-MAD (24 atoms): 33 s on 8 vCPUs (AMD EPYC).", "a film's PBEsol single point in Quantum ESPRESSO (24 atoms): 200 s on 8 vCPUs (AMD EPYC).", "a crystal's PBEsol single point in Quantum ESPRESSO (12 atoms): 51 s on 8 vCPUs (Intel Xeon)."]}